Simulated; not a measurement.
{"formula": "Cs2CdTe2", "space_group": "Ibam", "property": "relaxed structure and formation energy", "method": {"name": "r²SCAN+rVV10", "program": "dft", "known_error": "On compounds with a large volume per atom in our tests, it missed measured formation enthalpies by 0.06 eV per atom and volumes by 1.7% on average. Its competing phases and elements may have used any of our builds. Put on one zero, their energies agreed within 0.13 meV per atom in nine of ten, but about one magnetic run in fifty ended in another state."}, "notes": ["A learned potential took the relaxation's first steps, and DFT finished it. No distortion of lower symmetry was looked for, except any that an order of spins or orbitals brings, so the crystal may be unstable against one.", "The values with spin–orbit coupling rest on a further run, with no atom moved. All the others leave it out.", "The hull is built from a list of measured and predicted phases of these elements, in the same method. Most of those were relaxed by a learned potential and then loosely by DFT, which in a few left the potential's cell as it was.", "The formation energy is relative to bcc Cs, hcp Cd and trigonal Te.", "Our list of phases has no other structure of this formula, so none was compared.", "The gap in r²SCAN+rVV10 is typically 20 to 30% too narrow, by our tests.", "With spin–orbit coupling a gap in r²SCAN+rVV10 is usually too narrow, so it needn't be nearer the real one than the gap without."], "values": {"formation_energy_eV_per_atom": -1.093, "energy_above_hull_meV_per_atom": 0, "cohesive_energy_eV_per_atom": 2.67, "band_gap_eV": 2.45, "gap_is_direct": false, "least_direct_gap_eV": 2.49, "density_g_per_cm3": 4.69, "volume_Å3_per_atom": 44.87, "magnetic_order": "none", "formation_energy_with_spin_orbit_eV_per_atom": -1.088, "band_gap_with_spin_orbit_eV": 2.25, "least_direct_gap_with_spin_orbit_eV": 2.25, "dimensions_of_bonding": 3, "is_polar": false, "nearest_neighbours_Å": {"Cd–Te": 2.87, "Cs–Cd": 3.84}, "neighbours": {"Cs": "2 Cd at 3.84 Å, 6 Te at 3.87 to 4.10 Å and 2 Cs at 4.64 Å [CsTe₆ octahedron, angles 66 to 104°]", "Cd": "4 Te at 2.87 Å, 2 Cd at 3.70 Å and 4 Cs at 3.84 Å [CdTe₄ tetrahedron, angles 100 to 117°]", "Te": "2 Cd at 2.87 Å (80° apart) and 6 Cs at 3.87 to 4.10 Å"}, "lowest_mixture_of_other_formulas": [{"formula": "Cs6CdTe4", "space_group": "P6_3mc", "share_of_atoms": 0.55, "formation_energy_eV_per_atom": -1.197, "structure_is_by_analogy": true}, {"formula": "Cs2Cd3Te4", "space_group": "Ibam", "share_of_atoms": 0.45, "formation_energy_eV_per_atom": -0.872, "structure_is_from": "the Materials Project"}], "energy_above_that_mixture_meV_per_atom": -42}, "structure": {"cell": {"a": 7.908, "b": 15.341, "c": 7.398}, "sites": [["Cs", "8j", 0.1774, 0.3564, 0], ["Cd", "4a", 0, 0, 0.25], ["Te", "8j", 0.1907, 0.1042, 0]], "relaxed_in": "r²SCAN+rVV10", "before_relaxation": {"source": "a calculated one, made by putting other elements into a structure from the Materials Project or the Crystallography Open Database and relaxing it with the learned potential PET-OMat", "space_group": "Ibam", "cell": {"a": 8.105, "b": 15.541, "c": 7.57}, "sites": [["Cs", "8j", 0.1783, 0.3574, 0], ["Cd", "4a", 0, 0, 0.25], ["Te", "8j", 0.188, 0.1032, 0]]}}, "notes_on_the_results": {"notes": ["Through its 4 Te, Cd shares edges with 2 Cd. That count leaves out Cs.", "The relaxed crystal is itself among the listed phases, one from OQMD.", "No moments survive from a start with parallel spins.", "The band gap is indirect, from a point near k = (0, 1, 0.25) to Γ. The least direct gap lies at Γ. Here k is in the reciprocal axes of the conventional cell."]}, "run_times": {"relaxation_and_ground_state": ["The learned potential PET-MAD, first guess at the structure, which DFT may not use (10 atoms): 9 s on 4 vCPUs (AMD EPYC).", "r²SCAN+rVV10 single point, 2 runs (10 atoms): 10 s (16 k-points) and 21 s (3×3×3 k-mesh, spin-polarised) on 4 vCPUs (Intel Xeon).", "r²SCAN+rVV10 relaxation (10 atoms, 3×3×3 k-mesh, 5 steps): 20 s on 16 vCPUs (AMD EPYC).", "r²SCAN+rVV10 relaxation (10 atoms, 96 k-points, 2 steps): 18 s on 4 vCPUs (Intel Xeon 6975P-C).", "r²SCAN+rVV10 single point with band energies, 2 runs (10 atoms, 3×3×3 k-mesh): 17 s (bands at 11 k-points) and 20 s (bands at 31 k-points) on 4 vCPUs (Intel Xeon).", "r²SCAN+rVV10+SOC single point with band energies (10 atoms, 16 k-points, bands at 9 k-points): 30 s on 4 vCPUs (Intel Xeon Platinum 8488C).", "r²SCAN+rVV10+SOC single point with band energies (10 atoms, 16 k-points, with a search for the band edges over many further k-points): 3 s on one H100 GPU.", "Together these used 14 vCPU-minutes and 3 s of an H100."]}}